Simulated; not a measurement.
{"material": "amorphous SiO₂/largely crystalline HfO₂ with an oxide layer of 50% Lu and 50% Sr", "family": "dipole layers between amorphous silica and largely crystalline hafnia", "design": {"dopant": "Sr", "codopant": "Lu", "share": 50}, "added_cations_1e14_per_cm2": {"Lu": 3.63, "Sr": 3.63}, "method": "Learned potentials made this structure. NEP89 quenched the two films, and PET-MAD relaxed them, and then, with every mass set to 25 u, melted the middle of the stack at 5000 K, held it at 3200 K for 4.5 ps, cooled it to 1400 K in 9 ps and then to 100 K, and relaxed it. r²SCAN at 500 eV (PAW, Γ point, dipole correction) then relaxed it for up to 12 steps, towards 0.12 eV/Å. Atoms tagged 0 stayed where the potentials put them, and those tagged 2 moved as one body. The undoped stacks' and crystalline oxides' values were calculated beforehand in the DFT code, with the same PAW files. A threshold shift is the vacuum step of a blank, which is the same stack with a layer of HfO₂, less this stack's.", "check_against_measurements": "This method missed its check: for six elements, differences between mean shifts were 0.32 V off, where 0.25 was allowed and predicting no change gives 0.44. That supports a large change's direction, and not its size. The other quantities are unchecked. No measured shift was compared for Lu. Measured with Sr alone, in other stacks: the most negative of five caps of unknown dose (Kirsch et al., Applied Physics Letters, 2008), whose shifts were 0.25 to 0.6 V in size (Sivasubramani et al., VLSI Symposium 2007).", "limits": "There is no silicon channel, gate metal or fixed charge, and the layer was put at the interface by hand. The potentials have no explicit long-range electrostatics. PET-MAD's energies favour large dipoles more than r²SCAN's do, so it probably exaggerates differences between layers. The slab's free faces can set its gap. The melt's height is fixed by an assumed volume for each oxide, which the added thickness mostly repeats.", "note": "This is one small glass. Its step scatters from glass to glass by 0.6 to 1.2 V, depending on the layer, so only the mean of many is a prediction. A state's shares are as the DFT code divides it among the atoms, and another division would give other shares.", "zero_of_the_shifts": "The blank only adds HfO₂ to HfO₂, which should shift nothing, yet its vacuum step lies 0.26 ± 0.05 V from that of the stack with no layer, for an unknown cause. So the zero of these shifts is unsure by about that much, and those from the blank were mostly more negative than the measured ones.", "threshold_shift_of_all_cells_V": {"mean": -0.801, "standard_error": 0.08, "cells": 128, "mean_from_the_stack_with_no_layer": -0.537}, "r2SCAN": {"vacuum_step_hafnia_less_silica_eV": -0.731, "slab_gap_eV": 4.145, "highest_filled_state_shares": {"O": 0.93, "Si": 0.0, "Hf": 0.05, "Sr": 0.0, "Lu": 0.03}, "lowest_empty_state_shares": {"O": 0.6, "Si": 0.03, "Hf": 0.16, "Sr": 0.1, "Lu": 0.1}, "threshold_shift_V": -1.196, "largest_force_left_eV_per_angstrom": 0.12, "dopants": {"Lu": {"effective_coordination_number": 5.22, "oxygen_bond_angstrom": 2.202, "share_of_its_oxygens_on_Si": 0.32, "share_of_its_oxygens_on_Hf": 0.74}, "Sr": {"effective_coordination_number": 5.22, "oxygen_bond_angstrom": 2.493, "share_of_its_oxygens_on_Si": 0.6, "share_of_its_oxygens_on_Hf": 0.55}}, "Si_O_Si_bridges": 42, "oxygens_on_one_Si": 12, "O_O_bonds": 0}, "structure_from_the_learned_potentials": {"cell_angstrom": [10.5, 10.5, 29.0], "elements": "O O O O Si O O Si Si Si O O Si O O O O Si Si O O O O O Si Si O Si O O O O O Si Si Si O Si Si Si Si O O O O O O Si O O O O O O O O O O Si Si Si O O Si O O Si O O O Si O O O O O Hf O O Hf O O O O Hf O O O O O O O Hf O Hf O Hf O O Hf O O Hf Hf Hf Hf O Hf Hf O O Hf O O Hf O O O O O O Hf Hf O Hf O O O O O Hf Hf Hf O O Hf O Hf O O Hf O O O Sr O Sr O O O Lu Lu O O Sr Lu O O Lu O Sr O", "tags": "101101000001100010010001011001010111111110001101100101011110111010010001211112222122122111112211122211121112211212122121211121121212222212211222111111111111111111", "positions_angstrom": [[1.84, 5.932, 10.695], [8.428, 9.501, 7.367], [1.159, 2.554, 9.618], [2.332, 6.454, 13.349], [6.46, 1.243, 5.891], [7.269, 6.284, 10.671], [7.334, 5.438, 5.608], [0.918, 10.482, 6.405], [5.293, 10.36, 8.136], [8.407, 6.592, 6.066], [3.147, 2.494, 5.974], [8.932, 5.45, 12.462], [6.806, 7.851, 10.907], [2.041, 4.934, 5.944], [6.105, 4.55, 7.858], [6.341, 0.931, 7.483], [5.064, 10.389, 9.744], [0.314, 2.493, 8.218], [7.405, 8.448, 8.063], [2.948, 8.928, 9.477], [0.814, 1.424, 7.128], [8.409, 8.034, 5.236], [5.873, 8.886, 7.674], [4.789, 5.316, 9.994], [0.693, 5.272, 6.812], [7.662, 9.581, 16.233], [4.938, 1.543, 12.202], [3.574, 0.929, 6.019], [9.287, 2.164, 8.611], [5.031, 2.726, 9.676], [3.861, 0.274, 7.495], [3.595, 9.654, 12.003], [2.281, 0.068, 5.507], [1.383, 9.256, 9.171], [2.098, 5.34, 12.189], [10.026, 4.764, 13.521], [8.864, 9.323, 17.374], [0.75, 6.455, 9.602], [8.588, 2.312, 10.102], [8.578, 5.368, 10.863], [4.14, 9.271, 10.542], [7.872, 6.982, 7.558], [10.147, 10.115, 5.457], [5.003, 0.852, 5.221], [6.65, 0.222, 16.792], [0.537, 8.035, 9.788], [0.218, 3.897, 7.477], [5.765, 2.271, 11.067], [1.48, 1.452, 12.198], [9.927, 5.966, 6.041], [1.153, 6.205, 8.04], [7.174, 8.375, 12.356], [7.592, 0.254, 5.231], [3.465, 4.414, 12.099], [3.555, 4.084, 7.985], [7.19, 1.626, 10.568], [0.85, 4.388, 12.628], [8.308, 3.868, 10.382], [0.787, 1.448, 10.775], [6.264, 4.364, 6.226], [4.941, 5.041, 11.562], [0.923, 0.045, 10.007], [9.825, 5.812, 9.96], [4.898, 4.13, 8.898], [9.686, 1.688, 11.158], [6.743, 2.852, 5.776], [3.355, 4.049, 6.359], [9.398, 3.531, 14.303], [0.94, 9.397, 7.609], [4.732, 4.597, 5.671], [8.635, 9.6, 5.758], [7.535, 8.61, 9.664], [4.646, 9.528, 21.964], [3.983, 6.008, 18.036], [3.845, 2.114, 17.454], [1.52, 1.032, 15.169], [7.292, 6.265, 19.62], [7.415, 0.781, 23.723], [2.117, 9.526, 21.757], [0.875, 2.528, 23.346], [7.415, 7.784, 23.735], [1.572, 7.548, 18.681], [7.415, 4.277, 23.73], [4.972, 4.282, 23.772], [10.124, 7.775, 18.137], [4.972, 7.776, 23.774], [4.651, 2.53, 21.958], [3.571, 4.187, 20.144], [3.452, 0.557, 20.118], [5.932, 3.494, 19.034], [1.108, 4.959, 19.468], [8.481, 9.996, 14.893], [6.12, 2.528, 23.352], [9.894, 9.527, 21.966], [1.758, 6.41, 15.321], [1.618, 0.092, 17.878], [2.112, 2.567, 16.32], [4.973, 0.78, 23.774], [7.366, 6.037, 21.774], [6.119, 9.528, 23.355], [0.832, 8.009, 16.188], [3.516, 7.992, 20.205], [5.168, 1.317, 16.022], [0.87, 6.028, 23.348], [4.328, 2.462, 19.434], [7.504, 2.386, 19.626], [5.924, 0.962, 19.6], [3.532, 7.778, 22.243], [6.115, 6.029, 23.355], [8.55, 4.301, 20.033], [0.677, 2.64, 17.741], [8.779, 7.78, 22.257], [6.167, 7.893, 19.507], [7.365, 9.53, 21.77], [2.747, 6.044, 19.551], [4.649, 6.03, 21.955], [10.227, 4.282, 23.777], [4.181, 10.373, 15.016], [2.168, 7.781, 23.721], [8.86, 0.956, 20.092], [9.895, 6.032, 21.962], [10.122, 4.186, 18.601], [2.055, 9.446, 19.52], [8.907, 7.305, 19.755], [3.535, 4.279, 22.24], [5.164, 7.994, 10.736], [8.618, 2.613, 17.964], [2.122, 2.531, 21.757], [0.074, 9.392, 19.404], [2.168, 4.275, 23.714], [5.305, 6.767, 16.81], [3.537, 0.778, 22.241], [8.783, 4.28, 22.255], [10.228, 0.78, 23.775], [9.898, 2.532, 21.963], [0.874, 9.526, 23.347], [4.004, 9.382, 18.052], [8.785, 0.78, 22.252], [2.168, 0.776, 23.711], [3.53, 7.508, 15.67], [5.136, 9.549, 19.672], [2.119, 6.035, 21.762], [10.226, 7.776, 23.779], [7.37, 2.534, 21.768], [7.789, 4.208, 16.229], [5.326, 5.973, 12.773], [9.88, 1.24, 13.823], [3.712, 2.538, 14.822], [10.346, 6.023, 14.492], [6.341, 2.602, 15.129], [2.584, 9.466, 16.35], [3.228, 0.951, 13.284], [5.63, 5.409, 15.462], [6.771, 8.21, 15.908], [8.574, 7.689, 14.07], [5.097, 3.953, 14.07], [6.92, 5.938, 17.74], [1.962, 4.523, 15.888], [9.967, 0.649, 18.294], [5.969, 3.761, 11.839], [4.832, 8.161, 13.565], [9.732, 5.768, 17.513]]}, "structure_after_r2SCAN": {"cell_angstrom": [10.5, 10.5, 29.0], "elements": "O O O O Si O O Si Si Si O O Si O O O O Si Si O O O O O Si Si O Si O O O O O Si Si Si O Si Si Si Si O O O O O O Si O O O O O O O O O O Si Si Si O O Si O O Si O O O Si O O O O O Hf O O Hf O O O O Hf O O O O O O O Hf O Hf O Hf O O Hf O O Hf Hf Hf Hf O Hf Hf O O Hf O O Hf O O O O O O Hf Hf O Hf O O O O O Hf Hf Hf O O Hf O Hf O O Hf O O O Sr O Sr O O O Lu Lu O O Sr Lu O O Lu O Sr O", "tags": "101101000001100010010001011001010111111110001101100101011110111010010001211112222122122111112211122211121112211212122121211121121212222212211222111111111111111111", "positions_angstrom": [[1.882, 5.909, 10.64], [8.428, 9.501, 7.367], [1.192, 2.561, 9.591], [2.503, 6.4, 13.231], [6.46, 1.243, 5.891], [7.32, 6.227, 10.647], [7.334, 5.438, 5.608], [0.918, 10.482, 6.405], [5.293, 10.36, 8.136], [8.407, 6.592, 6.066], [3.147, 2.494, 5.974], [9.059, 5.53, 12.457], [6.862, 7.792, 10.879], [2.041, 4.934, 5.944], [6.105, 4.55, 7.858], [6.341, 0.931, 7.483], [5.071, 10.366, 9.738], [0.314, 2.493, 8.218], [7.405, 8.448, 8.063], [3.0, 8.848, 9.423], [0.814, 1.424, 7.128], [8.409, 8.034, 5.236], [5.873, 8.886, 7.674], [4.829, 5.308, 9.991], [0.693, 5.272, 6.812], [8.195, 9.596, 16.19], [5.078, 1.394, 12.103], [3.574, 0.929, 6.019], [9.287, 2.164, 8.611], [5.064, 2.7, 9.63], [3.861, 0.274, 7.495], [3.607, 9.58, 11.967], [2.281, 0.068, 5.507], [1.438, 9.23, 9.153], [2.184, 5.276, 12.104], [10.159, 4.814, 13.495], [9.425, 9.345, 17.289], [0.77, 6.454, 9.594], [8.672, 2.275, 10.13], [8.649, 5.353, 10.879], [4.169, 9.214, 10.511], [7.872, 6.982, 7.558], [10.147, 10.115, 5.457], [5.003, 0.852, 5.221], [7.151, 0.226, 16.722], [0.576, 8.037, 9.804], [0.218, 3.897, 7.477], [5.834, 2.198, 10.987], [1.647, 1.465, 12.135], [9.927, 5.966, 6.041], [1.153, 6.205, 8.04], [7.246, 8.296, 12.33], [7.592, 0.254, 5.231], [3.492, 4.297, 11.977], [3.555, 4.084, 7.985], [7.261, 1.582, 10.487], [0.923, 4.356, 12.562], [8.441, 3.813, 10.518], [0.896, 1.437, 10.747], [6.264, 4.364, 6.226], [4.964, 4.936, 11.542], [1.055, 0.041, 9.981], [9.843, 5.81, 9.919], [4.898, 4.13, 8.898], [9.789, 1.617, 11.144], [6.743, 2.852, 5.776], [3.355, 4.049, 6.359], [9.522, 3.599, 14.281], [0.94, 9.397, 7.609], [4.732, 4.597, 5.671], [8.635, 9.6, 5.758], [7.575, 8.59, 9.657], [5.4, 9.505, 21.807], [4.632, 5.953, 17.919], [4.452, 2.06, 17.316], [1.822, 1.192, 15.033], [7.993, 6.279, 19.508], [8.168, 0.759, 23.567], [2.87, 9.503, 21.601], [1.628, 2.505, 23.189], [8.168, 7.761, 23.578], [2.258, 7.555, 18.5], [8.168, 4.254, 23.573], [5.725, 4.259, 23.615], [10.767, 7.796, 18.005], [5.725, 7.753, 23.618], [5.404, 2.507, 21.802], [4.322, 4.165, 19.975], [4.158, 0.505, 19.931], [6.649, 3.356, 18.675], [1.776, 4.947, 19.335], [8.932, 10.014, 14.809], [6.873, 2.506, 23.196], [10.647, 9.505, 21.81], [2.063, 6.332, 15.219], [2.317, 0.043, 17.724], [2.644, 2.53, 16.224], [5.726, 0.758, 23.618], [8.119, 6.014, 21.618], [6.872, 9.505, 23.199], [1.296, 8.008, 16.085], [4.21, 7.974, 20.046], [5.628, 1.198, 15.852], [1.623, 6.006, 23.192], [5.028, 2.424, 19.25], [8.195, 2.324, 19.485], [6.616, 0.934, 19.536], [4.285, 7.756, 22.087], [6.868, 6.006, 23.199], [9.225, 4.275, 19.864], [1.37, 2.582, 17.769], [9.532, 7.757, 22.1], [6.881, 7.892, 19.492], [8.118, 9.507, 21.614], [3.41, 6.021, 19.422], [5.402, 6.008, 21.799], [10.98, 4.259, 23.62], [4.514, 10.272, 14.894], [2.922, 7.759, 23.565], [9.574, 0.937, 19.95], [10.648, 6.009, 21.806], [10.791, 4.176, 18.461], [2.719, 9.417, 19.408], [9.603, 7.308, 19.659], [4.288, 4.257, 22.084], [5.22, 7.959, 10.715], [9.319, 2.532, 17.82], [2.875, 2.508, 21.601], [0.752, 9.381, 19.27], [2.922, 4.253, 23.558], [5.901, 6.768, 16.698], [4.29, 0.756, 22.084], [9.536, 4.258, 22.098], [10.981, 0.757, 23.618], [10.651, 2.509, 21.806], [1.627, 9.503, 23.191], [4.762, 9.231, 17.835], [9.538, 0.757, 22.096], [2.921, 0.754, 23.555], [3.926, 7.297, 15.543], [5.822, 9.52, 19.506], [2.872, 6.012, 21.605], [10.979, 7.754, 23.622], [8.124, 2.512, 21.612], [8.134, 4.063, 16.31], [5.383, 5.859, 12.743], [10.151, 1.357, 13.818], [4.164, 2.464, 14.717], [10.598, 6.045, 14.448], [6.78, 2.504, 14.99], [3.2, 9.224, 16.317], [3.391, 0.914, 13.249], [6.208, 5.396, 15.365], [7.301, 8.229, 15.884], [8.88, 7.762, 13.914], [5.541, 3.932, 14.05], [7.508, 5.979, 17.643], [2.353, 4.456, 15.781], [10.67, 0.65, 18.144], [6.03, 3.677, 11.777], [4.984, 8.096, 13.426], [10.412, 5.787, 17.413]]}, "run_times": ["melt and quench of 2 cells with the learned potential PET-MAD, 64 runs (162 atoms): 1,963 to 6,374 s each on 4 vCPUs (AMD EPYC, Intel Xeon).", "r²SCAN relaxation, 128 runs (162 atoms): 132 to 959 s each on 16 vCPUs (AMD EPYC, Intel Xeon).", "HSE06 single point, 4 runs (162 atoms): 443 to 1,154 s each on 16 vCPUs (AMD EPYC, Intel Xeon)."]}